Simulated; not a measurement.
{"material": "amorphous Cu₇₅La₂₅", "nominal_atomic_percent": {"Cu": 75.0, "La": 25.0}, "how_its_cells_were_made": "The learned potential PET-MAD-S 1.6 cooled 6 melts of about 100 atoms (starting temperature 1500 to 1600 K) at 12 to 13 K/ps, with its pressure corrected to DFT's, to 45% of their starting temperature, and then to 300 K in a few ps. VASP, in r²SCAN at one k-point, without spin, then relaxed each glass's atoms and volume at 0 K. So fast a quench leaves more disorder than a real glass has, and the composition may really crystallise or unmix.", "cell": "Number 1 of 6. One cell's values scatter about the glass's.", "atoms_in_the_cell": {"Cu": 75, "La": 25}, "structure": {"method": "A learned potential's quench, relaxed in r²SCAN by VASP.", "cubic_cell_side_angstrom": 12.136, "positions_angstrom": {"Cu": [[0.34, 0.47, 6.82], [1.84, 9.97, 10.67], [9.45, 2.25, 0.24], [7.83, 4.52, 11.41], [3.61, 9.35, 0.03], [0.75, 0.15, 11.13], [8.51, 4.91, 8.75], [11.54, 3.64, 1.31], [8.85, 2.72, 9.89], [3.26, 11.87, 11.84], [1.84, 7.73, 0.7], [7.98, 0.65, 5.74], [7.31, 0.0, 10.47], [7.35, 6.64, 10.28], [2.31, 10.54, 3.92], [1.54, 6.92, 7.5], [3.0, 3.15, 8.49], [4.85, 7.62, 7.96], [5.54, 7.66, 3.41], [0.83, 5.6, 0.34], [6.32, 10.92, 5.92], [7.57, 9.8, 12.08], [9.99, 9.59, 8.63], [5.57, 9.48, 1.5], [2.27, 9.25, 8.19], [7.7, 5.01, 3.34], [11.07, 10.24, 3.49], [1.96, 0.94, 1.33], [8.72, 10.61, 6.61], [7.1, 2.21, 11.44], [6.02, 3.13, 3.53], [5.71, 8.2, 11.33], [4.33, 3.11, 6.44], [3.27, 8.84, 2.52], [7.92, 7.23, 4.38], [9.35, 8.31, 11.08], [4.43, 7.22, 1.18], [11.44, 7.85, 0.39], [0.04, 10.87, 9.18], [5.25, 5.21, 2.41], [0.11, 6.74, 5.39], [3.28, 5.11, 0.63], [11.66, 1.27, 0.92], [9.8, 9.43, 1.31], [1.08, 4.88, 9.04], [9.24, 4.44, 1.34], [9.36, 7.21, 8.78], [8.86, 8.21, 6.55], [0.63, 2.23, 8.57], [3.8, 11.3, 2.02], [10.28, 8.15, 4.52], [7.15, 6.73, 7.71], [8.5, 2.88, 7.35], [5.05, 1.08, 10.73], [4.17, 9.47, 9.69], [11.21, 2.0, 10.55], [10.31, 12.0, 5.19], [10.75, 3.59, 8.29], [2.51, 1.54, 6.62], [5.41, 10.79, 11.3], [2.39, 11.21, 6.24], [7.03, 3.62, 1.36], [6.76, 2.78, 5.76], [0.72, 8.54, 3.7], [4.52, 10.24, 7.34], [5.11, 10.06, 3.84], [11.74, 3.79, 3.89], [10.05, 11.98, 2.13], [11.38, 6.08, 7.78], [5.61, 5.47, 12.0], [1.6, 3.28, 2.29], [6.33, 8.45, 5.9], [10.8, 2.33, 5.95], [3.54, 3.47, 4.0], [3.5, 5.45, 7.62]], "La": [[8.13, 10.11, 3.77], [0.03, 7.92, 9.85], [6.91, 0.14, 1.39], [6.06, 0.98, 7.97], [1.74, 3.0, 11.26], [11.91, 9.57, 6.4], [2.73, 12.13, 8.99], [10.01, 11.4, 11.36], [2.3, 5.96, 3.13], [3.27, 8.32, 5.57], [7.63, 7.12, 1.22], [5.77, 4.14, 9.3], [9.48, 5.25, 5.9], [3.25, 6.75, 10.35], [4.44, 2.51, 1.11], [9.99, 0.58, 8.17], [5.61, 5.49, 5.49], [0.62, 0.93, 3.95], [9.06, 2.31, 3.48], [1.2, 4.11, 6.24], [10.96, 6.29, 2.61], [7.1, 9.47, 8.93], [10.58, 5.08, 10.83], [4.47, 0.68, 4.53], [0.87, 10.36, 1.32]]}}, "density": {"method": "The volume that VASP's r²SCAN gave after the learned potential's quench.", "known_error": "Against 31 measured amorphous metals it was 3% high on average, and its root-mean-square error in a change was 9%.", "g_per_cm3": 7.65}, "resistivity": {"method": "Calculated by the Kubo–Greenwood formula, in r²SCAN without spin, by our plane-wave PAW DFT code, at 500 eV on a shifted 3×3×3 mesh. The formula's delta function is broadened to a half-width of 0.1 eV at 1/e of its height. The conductivity is averaged over the axes. The structure is VASP's relaxed one, with no thermal motion, so the temperature enters only by the Fermi function. Spin–orbit coupling, localisation beyond the cell, and a real sample's impurities, voids and surfaces are left out.", "known_error": "It narrowly missed our bar on 93 measured amorphous metals with under 40% of Mn, Fe and Co. It was about 10% low on average, and the root-mean-square error of the logarithm was 26% (32% among films), against 53% for one constant. By a split made afterwards, the 71 that are based on transition metals give 21% against 28%, with 83% of clearly different pairs in the right order, where our bar is 85%. All ten that measure over 300 µΩ cm came out at 0.4 to 0.7 of that. Only one of the 93 held nitrogen, and none was a boride or phosphide of an early transition metal.", "at_300_k_microohm_cm": 142.0, "at_other_broadenings_microohm_cm": {"0.05 eV": 153.0, "0.2 eV": 140.0, "0.4 eV": 141.0}, "notes_on_the_results": {"cautions": ["Among the checked alloys that were calculated at 100 to 200 µΩ cm, one constant did as well as this method (22%), so a small difference from another such alloy may not be real."]}}, "density_of_states": {"method": "Our sums over the same levels, in r²SCAN without spin, by our plane-wave PAW DFT code, each broadened by exp(−x²/s²) with s = 0.15 eV, and counting both spins.", "known_error": "It wasn't checked against measurements. A measured Sommerfeld coefficient is larger than the bare one, by the electrons' coupling to vibrations and spins.", "at_the_fermi_level_per_ev_and_atom": 0.52}, "run_times": ["r²SCAN ground state and Kubo–Greenwood sums in our DFT code (100 atoms): 488 s on 16 vCPUs (AMD EPYC)."]}